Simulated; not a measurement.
{"what": "Modifying a surface, as before an etch: added H, on bare GaAs(110)", "coverage": "12 H atoms in the cell, which is 8.9 per nm², or 2 for each (1×1) cell of the unreconstructed face", "series": "The coverage changes, through 2, 4, 6, 8, 12, 16, 18 and 24 in the cell.", "method": "Plane-wave PAW DFT in our DFT code, with a smooth cutoff centred on 570 eV, a Γ-centred 3×3 mesh, a dipole correction, and Gaussian smearing of 0.02 eV, extrapolated to zero. Slabs and gases were relaxed in r²SCAN+rVV10. RPBE, rev-vdW-DF2 and HSE06 are single points on the r²SCAN+rVV10 structures and lattice, and of those only rev-vdW-DF2 has dispersion. The cell keeps the untreated lattice, so a modified layer can be strained. Energies have no zero-point, thermal or spin–orbit terms, and none is a barrier. Each slab's energy had a search for lower electronic states, spin-polarised ones included (a lighter one in HSE06). Each gas is the lowest of a few shapes, in each functional's own lowest spin, which needn't be the measured ground state.", "starting_surface": "Ga₃₀As₃₀, over 135.3 Å². The slab was cut from the bulk crystal, with 5 atomic layers and a bare, relaxed back. The lowest 2 are held.", "search": "Basin hopping with short anneals, on the learned potentials PET-MAD-XS and PET-MAD-S (1.6), which have no spin, tried 16,030 structures, with the added atoms on the surface, in its bonds and beneath it. The lowest structures on like materials and with other added elements were also tried here, first on a learned potential. The surface's own atoms could move, but none was added or lost. A structure didn't count if a molecule had come off (but for a hydride that hydrogen bonds hold), if two like added atoms had bonded, if one lay among the held atoms, or if it stood over 6 Å above the starting top. DFT calculated 16 of them and relaxed 2, with PET-MAD-S choosing the optimiser's steps. The lowest in this cell needn't be the real surface's form, nor one that it can reach.", "known_errors": "This kind's check against measurements passed for structures, and missed for energies and levels. In r²SCAN+rVV10, 25 bond lengths of adatoms on metals, Si and Ge were off by a mean 1.3% (0.03 Å), and the commonest site was right in all 30 layers, though for I on Ni(100) the lowest structure was a rebuilt one, and not the measured overlayer. It overbound H, O, Cl and I on metals by a mean 12% of the bond to the free atom (0.41 eV in 14 cases, against a mark of 8%), and by 28% in the four with a halogen. On those 14, rev-vdW-DF2 erred by 12% and RPBE by 5%. They take the lowest calculated coverage, which can be below the measured one. In r²SCAN+rVV10, eight changes of a work function, ionisation energy or electron affinity were off by a mean 38% (0.51 eV, against a mark of 25%), and 11 of 12 measured signs were right. The largest error was 87% (2.6 eV), for O on diamond, where the search found a rebuilt layer that the real surface needn't have. No binding energy was checked on a semiconductor. Against nine measured enthalpies of reactions among main-group gases, the bare electronic energies were off by a mean 2% (0.16 eV) in r²SCAN+rVV10, 8% in RPBE, 5% in rev-vdW-DF2 and 2% in HSE06. Against four of tungsten's fluorides, which also lack spin–orbit coupling, r²SCAN+rVV10 overbound by a mean 7% (0.9 eV). Removal energies haven't been checked against measurements, and aren't etch rates. They can jump by several eV between coverages, with how well the hole heals. Of about 1,600 whose remaining atoms another calculation also reached, a fifth were over 10% lower with the rest in its lowest known form. RPBE's removal energies can be far below the others'. In one test each on Si, TiN and HfO₂, relaxing the slabs in RPBE at its own volume raised them by 1, 5 and 19% (up to 0.65 eV), which closed under a fifth of that difference. A second search, twice as hard and from another seed, ended over 0.05 eV a cell above or below the first in 3 of 78 plain overlayers, and in 33 of 76 rebuilt layers. Those 33 differed by a median 3% of the mean reaction energy (0.04 eV), and four by over 10%. On the same structures and one k-point, VASP differed from our DFT code by a mean 0.7% in both 173 reaction energies (0.01 eV) and 100 removal energies (0.03 eV).", "lowest_structure_in_r²SCAN+rVV10": "The added atoms lie on the surface, and break none of its back bonds.", "reaction_energies_eV (negative is downhill)": [{"reaction": "1/2 H₂(g) → H(surface)", "mean_from_the_starting_surface": {"r²SCAN+rVV10": -0.18, "RPBE": 0.01, "rev-vdW-DF2": -0.08, "HSE06": -0.15}, "methods_on_its_sign": "too near zero to tell", "mean_from_8_to_12_in_the_cell": {"r²SCAN+rVV10": -0.24, "RPBE": -0.05, "rev-vdW-DF2": -0.13, "HSE06": -0.22}}, {"reaction": "H(g) → H(surface)", "mean_from_the_starting_surface": {"r²SCAN+rVV10": -2.52, "RPBE": -2.28, "rev-vdW-DF2": -2.51, "HSE06": -2.42}, "methods_on_its_sign": "they agree"}], "taking_off_an_atom": {"about": "The energy to take one atom of the surface into the gas, alone or with ligands from within 5 Å. PET-MAD-S ranked up to 12 unlike atoms that have enough within that reach, mostly with only their own and the nearest others, and DFT relaxed what the easiest of those left behind. That had no further search, so each value is an upper bound on its reaction's energy in this cell. A lone atom was taken from a modified site. Bonds and moves are net changes, since a like atom can drop into the hole. Only these products were tried.", "from_this_surface": [{"leaves_as": "GaH(g)", "its_unpaired_electrons_in_r²SCAN+rVV10": 0, "energy_eV": {"r²SCAN+rVV10": 4.55, "RPBE": 3.19, "rev-vdW-DF2": 3.69, "HSE06": 4.16}, "methods_on_the_sign": "they agree", "bonds_cut": {"As–Ga": 3}, "net_bonds_gained_by_the_rest": {"As–As": 1}, "its_ligands": "It had 1 of its 1 ligand already.", "atoms_tried": 2, "largest_move_of_the_rest_Å": 1.99}, {"leaves_as": "GaH₃(g)", "its_unpaired_electrons_in_r²SCAN+rVV10": 0, "energy_eV": {"r²SCAN+rVV10": 5.06, "RPBE": 3.5, "rev-vdW-DF2": 4.14, "HSE06": 4.75}, "methods_on_the_sign": "they agree", "bonds_cut": {"As–Ga": 3, "As–H": 2}, "net_bonds_gained_by_the_rest": {"As–As": 2, "As–Ga": -2}, "its_ligands": "It had 1 of its 3 ligands, and took 2 from other atoms.", "atoms_tried": 2, "largest_move_of_the_rest_Å": 0.95}, {"leaves_as": "AsH₃(g)", "its_unpaired_electrons_in_r²SCAN+rVV10": 0, "energy_eV": {"r²SCAN+rVV10": 2.93, "RPBE": 1.44, "rev-vdW-DF2": 2.1, "HSE06": 2.52}, "methods_on_the_sign": "they agree", "bonds_cut": {"As–Ga": 3, "Ga–H": 2}, "net_bonds_gained_by_the_rest": {"Ga–Ga": 2}, "its_ligands": "It had 1 of its 3 ligands, and took 2 from other atoms.", "atoms_tried": 2, "largest_move_of_the_rest_Å": 1.38}], "from_the_starting_surface": [{"leaves_as": "Ga(g)", "its_unpaired_electrons_in_r²SCAN+rVV10": 1, "energy_eV": {"r²SCAN+rVV10": 5.01, "RPBE": 3.89, "rev-vdW-DF2": 4.36, "HSE06": 4.7}, "methods_on_the_sign": "they agree", "bonds_cut": {"As–Ga": 3}, "net_bonds_gained_by_the_rest": {"As–As": 1}, "atoms_tried": 2, "largest_move_of_the_rest_Å": 1.27}]}, "the_modified_layer": {"about": "All in r²SCAN+rVV10, as means over each group. For the surface's own atoms, two numbers are the values before and after the modification. Bonds are judged by distance. A back bond joins two of the starting surface's atoms, other than H and terminal groups, and counts as broken once it's 25% longer or another atom has gone into it. ICOHP (more negative for a stronger covalent bond, and not a bond energy) and the bond order ICOBI come from our DFT code's own, still provisional projection, and compare only between bonds of the same elements. Bader's charges are left out where their basins are in doubt. Löwdin's depend on the projection, and show only trends.", "added_atoms": [{"atoms": "6 H, bonded to 1 Ga", "height_over_those_Å": 1.28, "Bader_charge_e": -0.35, "Löwdin_charge_e": -0.08, "H–Ga": {"length_Å": 1.553, "ICOHP_eV": -5.87, "ICOBI": 0.91}}, {"atoms": "6 H, bonded to 1 As", "height_over_those_Å": 1.21, "Bader_charge_e": -0.2, "Löwdin_charge_e": 0.05, "H–As": {"length_Å": 1.508, "ICOHP_eV": -6.01, "ICOBI": 0.94}}], "lowest_and_highest_added_atom_over_the_starting_top_Å": [0.86, 1.13], "mean_distance_to_the_nearest_like_added_atom_Å": {"H": 3.18}, "the_surface's_atoms": [{"atoms": "6 As, bonded to 1 H of the added atoms", "rise_Å": -0.35, "Bader_charge_e": [-0.63, -0.32], "change_of_Löwdin_charge_e": 0.19, "back_bonds_an_atom": {"before": 3.0, "kept": 3.0}, "kept_back_bonds": {"to": "Ga", "length_Å": [2.435, 2.45], "ICOHP_eV": [-5.25, -4.97], "ICOBI": [0.933, 0.822]}}, {"atoms": "6 Ga, bonded to 1 H of the added atoms", "rise_Å": 0.52, "Bader_charge_e": [0.68, 0.89], "change_of_Löwdin_charge_e": -0.12, "back_bonds_an_atom": {"before": 3.0, "kept": 3.0}, "kept_back_bonds": {"to": "As", "length_Å": [2.416, 2.451], "ICOHP_eV": [-5.45, -4.84], "ICOBI": [0.938, 0.817]}}], "broken_back_bonds_in_the_cell": 0}, "levels_eV": {"about": "The edges are the highest filled and lowest empty levels on the mesh, from the vacuum over the top face. The whole slab's are often states of its untreated back, so the upper half's take only levels with a third or more of their weight above about the starting slab's middle, and can jump by 1 eV or more as a level crosses that share. They are a thin slab's, which may be surface states, and aren't the bulk's ionisation energy or electron affinity.", "edges": {"r²SCAN+rVV10": {"before": {"whole_slab": [-5.17, -4.08], "upper_half": [-5.17, -4.08]}, "after": {"whole_slab": [-4.98, -3.7], "upper_half": [-4.98, -3.26]}}, "HSE06": {"before": {"whole_slab": [-5.33, -3.91], "upper_half": [-5.33, -3.91]}, "after": {"whole_slab": [-5.19, -3.54], "upper_half": [-5.19, -3.06]}}}, "rise_of_the_vacuum_level_over_the_held_atoms'_potential": {"r²SCAN+rVV10": -0.23, "RPBE": -0.11, "rev-vdW-DF2": -0.15, "HSE06": -0.18}}, "other_structures": {"others_that_r²SCAN+rVV10_relaxed_to_within_0.01_to_0.2_eV_a_cell": 0, "some_with_other_sites_or_bonds (which needn't be the next lowest)": [{"r²SCAN+rVV10_energy_above_this_one_eV_a_cell": 0.69, "added_atoms": "6 H bonded to 1 Ga; 5 H bonded to 1 As; 1 H bonded to 1 As, with at least one of those over 0.6 Å above it. Broken bonds of the surface's own: 0."}]}, "structure": {"about": "Relaxed in r²SCAN+rVV10, in Cartesian Å, and without its 36 deepest atoms.", "cell": [[11.98, 0.0, 0.0], [0.0, 11.295, 0.0], [0.0, 0.0, 28.0]], "added": ["H 0.00 4.67 11.59", "H 7.99 10.32 11.59", "H 3.99 4.67 11.59", "H 7.99 4.67 11.59", "H 3.99 10.32 11.59", "H 0.00 10.32 11.59", "H 5.99 7.86 11.32", "H 2.00 2.21 11.32", "H 2.00 7.86 11.32", "H 9.98 7.86 11.32", "H 5.99 2.21 11.32", "H 9.98 2.21 11.32"], "others": ["Ga 7.99 11.20 10.31", "Ga 0.00 5.55 10.31", "Ga 3.99 11.20 10.31", "Ga 3.99 5.55 10.31", "Ga 7.99 5.55 10.31", "Ga 0.00 11.20 10.31", "As 5.99 1.31 10.11", "As 5.99 6.96 10.11", "As 9.98 1.31 10.11", "As 9.98 6.96 10.11", "As 2.00 1.31 10.11", "As 2.00 6.96 10.11", "As 0.00 4.23 8.25", "As 7.99 9.88 8.25", "As 3.99 9.88 8.25", "As 3.99 4.23 8.25", "As 7.99 4.23 8.25", "As 0.00 9.88 8.25", "Ga 2.00 8.47 8.18", "Ga 2.00 2.82 8.18", "Ga 5.99 8.47 8.18", "Ga 5.99 2.82 8.18", "Ga 9.98 8.47 8.18", "Ga 9.98 2.82 8.18"]}, "run_times": ["r²SCAN+rVV10 relaxation of the starting surface in our DFT code, with other functionals' single points (60 atoms): 781 s on 16 vCPUs (AMD EPYC).", "r²SCAN+rVV10 relaxations of a gas in our DFT code, with other functionals' single points, 6 runs (1 to 4 atoms): 29 to 712 s each on 8 vCPUs (AMD EPYC, Intel Xeon).", "relaxations with the treatment undone, on the learned potential PET-MAD-S (1.6): 39 s on 16 vCPUs (Intel Xeon).", "r²SCAN+rVV10 relaxations of the surfaces that products leave behind, in our DFT code, with other functionals' single points (59 atoms): 2,454 s on 16 vCPUs (AMD EPYC).", "HSE06 single points in our DFT code, from r²SCAN+rVV10's states (60 atoms): 89 s on one H200.", "basin hopping on the learned potentials PET-MAD-XS and PET-MAD-S (1.6), 2 runs (72 atoms): 1,525 to 1,794 s each on 16 vCPUs (AMD EPYC).", "r²SCAN+rVV10 relaxations of a coverage's candidates in our DFT code, with other functionals' single points (72 atoms): 3,608 s on 16 vCPUs (Intel Xeon 6975P-C).", "relaxations with a learned potential, and not DFT, 3 runs (72 atoms): 1 to 2 s each on one shared H100.", "r²SCAN+rVV10 relaxations of the surfaces that products leave behind, in our DFT code, with other functionals' single points (70 atoms): 4,963 s on 32 vCPUs (AMD EPYC).", "HSE06 single points in our DFT code, from r²SCAN+rVV10's states (68 atoms): 6,179 s on 32 vCPUs (AMD EPYC).", "a look for atoms to remove, on the learned potential PET-MAD-S (1.6): 37 s on 32 vCPUs (AMD EPYC 9755)."]}